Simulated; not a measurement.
{"layers_of": "Cl", "formula": "Cl", "series": "Only the coverage changes.", "face": "NiSi(111)", "about": "Part of a network of reactions for the thermal atomic layer deposition of NiSi on itself. The slab was cut from the crystal at rev-vdW-DF2's lattice (a = 5.156, b = 3.364, c = 5.600 Å), and is 8.2 Å thick, with its lowest 57% of atoms held and Ni and Si outermost. In rev-vdW-DF2 it had the lowest surface energy, by only 1 to 3%, of 39 endings of 9 low-index faces that aren't polar, each in its smallest cell, at chemical potentials midway between those of the film's equilibria with its two neighbouring solids. In rev-vdW-DF2's tests of this slab with Cl, CO and an adatom, a finer k-mesh than the energies' moved an energy of adsorption by up to 0.01 eV (0.8%), a wider cell (where the site was the same) by 0.009 eV (0.7%), and more held layers by 0.03 eV (2.3%), where the percentages are of those energies' mean size.", "method": "Plane-wave PAW DFT in our DFT code. rev-vdW-DF2 made the structures and vibrations, from starts that learned potentials proposed, and r²SCAN+rVV10, optB88-vdW and RPBE are single points on those structures. optB88-vdW is close kin to rev-vdW-DF2, so their agreement shows little. RPBE has no dispersion, so it binds large fragments too weakly, to the slab and to each other. A star marks what is adsorbed. Energies are electronic, with no zero-point energy unless they say so. PET-MAD ran with D3 dispersion. The slab is Ni42Si48, with its lowest 51 atoms held, in a cell of 1.16 nm² by 25 Å, with a dipole correction. Its k-mesh is 2×2 shifted for structures and 3×3 shifted for energies, which are extrapolated from a Gaussian smearing of 0.2 eV. Each energy had a search for lower electronic states. rev-vdW-DF2's also tested for a magnet, and the other methods have spin only where it found one. Each layer is the lowest that was found with every copy whole and touching the slab, and with no atom of the slab over about 1.8 Å from its site. It has to repeat with the cell, so an order that doesn't fit is missed. Copies may not come within bonding distance, of about 1.25 single bonds, except by metal, Si or B atoms, or as bare P. Nothing here tests a layer against breaking up, or against a compound of the film.", "known_errors": ["Against 9 binding energies of H, O and small molecules on Ru, Rh and Ir, derived from measurements, the mean absolute error was 0.33 eV (29% of the mean size) in rev-vdW-DF2, 0.49 (43%) in r²SCAN+rVV10, 0.33 (29%) in optB88-vdW and 0.29 (25%) in RPBE. In rev-vdW-DF2, all of them were too strong. RPBE's error is mostly that of NH₃ and two alkanes, which it binds too weakly or not at all. In rev-vdW-DF2, 7 differences between them of over 0.2 eV (0.61 on average) were 25% off, and 100% had the right sign. So rev-vdW-DF2 missed our pass mark (0.2 eV and 25%, with differences under 50% off and 85% right in sign). Trends between faces are barely tested. No measured case had a halogen, a precursor or a large ligand, or was on Mo or a compound.", "Against the 7 densest layers seen in vacuum on Ru and Rh, the mean absolute error was 0.10 of a layer (17% of the mean size) in rev-vdW-DF2, 0.14 (23%) in r²SCAN+rVV10, 0.10 (17%) in optB88-vdW and 0.08 (14%) in RPBE. Ours end where one more molecule binds by under 30 kT, partly at assumed temperatures, and Cl's and Br's were 56% and 31% too dense in rev-vdW-DF2, though slow sticking may limit the measured ones. Against 2 measured falls of binding with coverage on Ru, the mean absolute error was 0.18 eV (41% of the mean size) in rev-vdW-DF2, 0.15 (34%) in r²SCAN+rVV10, 0.18 (40%) in optB88-vdW and 0.07 (16%) in RPBE. So rev-vdW-DF2 met our pass mark (20% in the layers, and 0.2 eV and 50% in the falls). No measured case was of a large ligand, or on Mo or a compound.", "For 42 random fragments and faces, a search twice as long from another seed differed by 0.010 eV a copy on average over 216 counts (4% of their mean change with coverage), and 0.24 at worst, where no atom of the slab had moved by over 0.8 Å. Where one had, it was 0.037 eV a copy on average over 69 counts (11% of their mean change with coverage), and 0.23 at worst.", "In 54 random cases with no spin in the narrower cells, VASP's r²SCAN+rVV10 gave the changes in a copy's mean energy with coverage within 0.011 eV of this program's on average (2.4% of their mean size), and 0.05 eV at worst."], "search": "At each count the learned potential PET-MAD began 64 to 96 relaxations, of ordered and random arrangements and of changes to the lowest. Another learned potential also ranked the lowest, with short anneals. DFT relaxed up to 4 of each count, and a lower one may exist.", "reaction": "½ Cl2(g) → Cl*", "how_to_read": "A further copy's energy is the mean for those added since the row before. Structures have z from the clean slab's highest atom. Only the last listed copy vibrates, with everything else still, and it needn't be a typical one.", "clean_face_in_rev-vdW-DF2": {"sides_Å": [[12.21, 0.0], [-3.64, 9.48]], "repeats_of_its_smallest_cell": 3, "work_function_eV": 4.92, "highest_atoms_Å": "Ni -0.80 9.46 -1.69; Ni 4.48 6.30 -1.69; Ni 9.76 3.14 -1.69; Ni 3.29 2.61 -1.37; Ni 4.93 8.94 -1.37; Ni -2.00 5.78 -1.37; Si 1.27 3.45 -0.60; Si 6.56 0.29 -0.60; Si 8.20 6.61 -0.60; Ni 5.72 2.53 -0.51; Ni 7.36 8.85 -0.51; Ni 0.44 5.69 -0.52; Si 0.93 0.04 -0.30; Si 2.57 6.36 -0.30; Si 7.86 3.20 -0.30; Si 4.21 4.40 -0.20; Si 9.50 1.24 -0.20; Si -1.07 7.57 -0.20; Ni 1.14 8.19 -0.25; Ni 6.43 5.03 -0.25; Ni -0.50 1.86 -0.25; Si 4.20 0.91 0.00; Si 5.84 7.23 0.00; Si -1.08 4.07 0.00"}, "layers": [{"copies": 1, "per_nm²": 0.9, "each_further_copy_eV": {"rev-vdW-DF2": -2.42, "r²SCAN+rVV10": -2.67, "optB88-vdW": -2.45, "RPBE": -2.15, "range": "0.52 eV, 21% of their mean size (0.25 eV without RPBE)", "signs": "agree"}, "in_rev-vdW-DF2": {"copies_by_their_bonds": {"Cl to 1 Si": 1}, "bonds_to_the_slab_Å": {"Cl–Si": "2.10"}, "mean_bader_charge_e": -0.73, "work_function_eV": 5.08, "largest_move_of_a_slab_atom_Å": 0.07, "the_last_copy's_wavenumbers_cm-1": "74 83 321", "structure_Å": "Cl 3.66 1.01 2.05"}}, {"copies": 4, "per_nm²": 3.5, "each_further_copy_eV": {"rev-vdW-DF2": -2.24, "r²SCAN+rVV10": -2.48, "optB88-vdW": -2.28, "RPBE": -1.93, "range": "0.55 eV, 25% of their mean size (0.24 eV without RPBE)", "signs": "agree"}, "mean_of_all_copies_eV": {"rev-vdW-DF2": -2.29, "r²SCAN+rVV10": -2.53, "optB88-vdW": -2.32, "RPBE": -1.98}, "in_rev-vdW-DF2": {"copies_by_their_bonds": {"Cl to 1 Si": 4}, "bonds_to_the_slab_Å": {"Cl–Si": "2.08 to 2.11"}, "to_the_nearest_other_copy_Å": "3.50 to 5.29", "mean_bader_charge_e": -0.72, "work_function_eV": 5.4, "largest_move_of_a_slab_atom_Å": 0.28, "the_last_copy's_wavenumbers_cm-1": "77 94 326", "structure_Å": "Cl 5.44 7.45 2.08; Cl -1.61 4.16 2.05; Cl 3.67 4.44 1.90; Cl 3.66 0.91 2.06"}}, {"copies": 6, "per_nm²": 5.2, "each_further_copy_eV": {"rev-vdW-DF2": -1.91, "r²SCAN+rVV10": -2.12, "optB88-vdW": -1.94, "RPBE": -1.5, "range": "0.62 eV, 33% of their mean size (0.21 eV without RPBE)", "signs": "agree"}, "mean_of_all_copies_eV": {"rev-vdW-DF2": -2.16, "r²SCAN+rVV10": -2.39, "optB88-vdW": -2.19, "RPBE": -1.82}, "in_rev-vdW-DF2": {"copies_by_their_bonds": {"Cl to 1 Si": 6}, "bonds_to_the_slab_Å": {"Cl–Si": "2.08 to 2.11"}, "to_the_nearest_other_copy_Å": "3.46", "mean_bader_charge_e": -0.71, "work_function_eV": 5.55, "largest_move_of_a_slab_atom_Å": 0.31, "the_last_copy's_wavenumbers_cm-1": "82 119 307", "structure_Å": "Cl 8.84 1.31 1.88; Cl -1.73 7.64 1.88; Cl 3.84 1.04 2.09; Cl -1.44 4.20 2.09; Cl 5.48 7.36 2.09; Cl 3.56 4.47 1.88"}}, {"copies": 8, "per_nm²": 6.9, "each_further_copy_eV": {"rev-vdW-DF2": -1.56, "r²SCAN+rVV10": -1.75, "optB88-vdW": -1.6, "RPBE": -1.09, "range": "0.66 eV, 44% of their mean size (0.19 eV without RPBE)", "signs": "agree"}, "mean_of_all_copies_eV": {"rev-vdW-DF2": -2.01, "r²SCAN+rVV10": -2.23, "optB88-vdW": -2.05, "RPBE": -1.64}, "in_rev-vdW-DF2": {"copies_by_their_bonds": {"Cl to 1 Si": 6, "Cl to 1 Ni and 1 Si": 2}, "bonds_to_the_slab_Å": {"Cl–Ni": "2.38 to 2.40", "Cl–Si": "2.07 to 2.21"}, "to_the_nearest_other_copy_Å": "3.32 to 3.47", "mean_bader_charge_e": -0.68, "work_function_eV": 5.57, "largest_move_of_a_slab_atom_Å": 0.26, "the_last_copy_is_bonded": "Cl to 1 Ni and 1 Si", "the_last_copy's_wavenumbers_cm-1": "94 131 263", "structure_Å": "Cl 9.12 1.17 1.99; Cl -1.51 7.49 2.04; Cl 4.06 0.97 2.11; Cl -1.22 4.15 2.11; Cl 5.47 7.33 2.08; Cl 3.68 4.38 1.87; Cl 0.67 1.13 1.62; Cl 7.55 4.26 1.67"}}, {"copies": 10, "per_nm²": 8.6, "each_further_copy_eV": {"rev-vdW-DF2": -1.2, "r²SCAN+rVV10": -1.37, "optB88-vdW": -1.23, "RPBE": -0.66, "range": "0.71 eV, 64% of their mean size (0.17 eV without RPBE)", "signs": "agree"}, "mean_of_all_copies_eV": {"rev-vdW-DF2": -1.85, "r²SCAN+rVV10": -2.06, "optB88-vdW": -1.88, "RPBE": -1.44}, "in_rev-vdW-DF2": {"copies_by_their_bonds": {"Cl to 1 Si": 7, "Cl to 1 Ni and 1 Si": 3}, "bonds_to_the_slab_Å": {"Cl–Ni": "2.38 to 2.40", "Cl–Si": "2.06 to 2.19"}, "to_the_nearest_other_copy_Å": "3.01 to 3.49", "mean_bader_charge_e": -0.67, "work_function_eV": 5.62, "largest_move_of_a_slab_atom_Å": 0.59, "the_last_copy_is_bonded": "Cl to 1 Si", "the_last_copy's_wavenumbers_cm-1": "132 201 304", "structure_Å": "Cl 2.35 7.33 1.57; Cl 4.18 1.06 2.07; Cl -1.26 4.15 2.09; Cl 0.73 0.99 1.59; Cl 7.41 3.86 1.62; Cl 3.90 4.29 1.98; Cl 5.42 7.32 2.02; Cl 9.31 1.07 2.04; Cl -0.81 7.56 2.01; Cl 8.51 6.72 2.04"}}, {"copies": 12, "per_nm²": 10.4, "each_further_copy_eV": {"rev-vdW-DF2": -0.93, "r²SCAN+rVV10": -1.09, "optB88-vdW": -0.98, "RPBE": -0.27, "range": "0.82 eV, 100% of their mean size (0.16 eV without RPBE)", "signs": "agree"}, "mean_of_all_copies_eV": {"rev-vdW-DF2": -1.7, "r²SCAN+rVV10": -1.9, "optB88-vdW": -1.73, "RPBE": -1.25}, "in_rev-vdW-DF2": {"copies_by_their_bonds": {"Cl to 1 Si": 9, "Cl to 1 Ni and 1 Si": 3}, "bonds_to_the_slab_Å": {"Cl–Ni": "2.39", "Cl–Si": "2.06 to 2.13"}, "to_the_nearest_other_copy_Å": "3.05 to 3.15", "mean_bader_charge_e": -0.67, "work_function_eV": 5.72, "largest_move_of_a_slab_atom_Å": 0.6, "the_last_copy_is_bonded": "Cl to 1 Si", "the_last_copy's_wavenumbers_cm-1": "149 194 303", "structure_Å": "Cl 0.71 0.71 1.50; Cl -1.49 4.30 1.98; Cl 3.79 1.14 1.98; Cl 2.35 7.03 1.50; Cl -0.74 7.52 1.95; Cl 9.82 1.20 1.95; Cl 5.43 7.47 1.98; Cl 7.64 3.87 1.50; Cl 6.86 0.48 2.05; Cl 8.51 6.80 2.05; Cl 4.54 4.36 1.95; Cl 1.58 3.64 2.05"}}, {"copies": 13, "per_nm²": 11.2, "mean_of_all_copies_eV": {"rev-vdW-DF2": -1.54, "r²SCAN+rVV10": -1.71, "optB88-vdW": -1.58, "RPBE": -1.07}, "in_rev-vdW-DF2": {"copies_by_their_bonds": {"Cl to 1 Si": 8, "Cl to 1 Ni and 1 Si": 4, "Cl to 2 Si": 1}, "bonds_to_the_slab_Å": {"Cl–Ni": "2.21 to 2.35", "Cl–Si": "2.04 to 2.35"}, "to_the_nearest_other_copy_Å": "2.89 to 3.14", "mean_bader_charge_e": -0.66, "work_function_eV": 5.68, "largest_move_of_a_slab_atom_Å": 1.58, "the_last_copy_is_bonded": "Cl to 2 Si", "the_last_copy's_wavenumbers_cm-1": "172 225 268", "structure_Å": "Cl 5.48 7.33 2.01; Cl -3.65 7.40 1.06; Cl 4.06 0.97 2.08; Cl 10.70 4.26 2.00; Cl 7.64 4.52 1.58; Cl -0.61 7.39 1.69; Cl 2.21 6.16 2.86; Cl 6.35 -0.91 1.22; Cl 10.37 0.98 1.54; Cl 4.68 4.02 2.31; Cl 7.30 1.67 2.81; Cl 1.15 0.42 1.93; Cl 1.59 3.36 1.90"}}, {"copies": 14, "per_nm²": 12.1, "mean_of_all_copies_eV": {"rev-vdW-DF2": -1.38, "r²SCAN+rVV10": -1.55, "optB88-vdW": -1.41, "RPBE": -0.89}, "in_rev-vdW-DF2": {"copies_by_their_bonds": {"Cl to 1 Si": 8, "Cl to 1 Ni and 1 Si": 2, "Cl to 1 Ni": 1, "Cl to 2 Ni and 1 Si": 1, "Cl to 2 Si": 1, "Cl to 1 Ni and 2 Si": 1}, "bonds_to_the_slab_Å": {"Cl–Ni": "2.21 to 2.46", "Cl–Si": "2.04 to 2.40"}, "to_the_nearest_other_copy_Å": "2.81 to 3.04", "mean_bader_charge_e": -0.64, "work_function_eV": 5.85, "largest_move_of_a_slab_atom_Å": 1.74, "the_last_copy_is_bonded": "Cl to 1 Ni and 2 Si", "the_last_copy's_wavenumbers_cm-1": "228 257 280", "structure_Å": "Cl 8.46 6.41 1.93; Cl -1.33 4.58 2.12; Cl 3.06 8.52 0.38; Cl 5.51 0.85 2.67; Cl 1.77 3.99 2.47; Cl -0.31 1.67 2.00; Cl 7.99 3.30 2.02; Cl 5.08 3.96 1.45; Cl 5.41 7.04 1.92; Cl 9.10 0.56 1.86; Cl -0.43 7.67 1.81; Cl 2.42 6.90 2.80; Cl 2.71 1.32 1.67; Cl -2.96 8.80 0.68"}}], "denser_layers": "The search stopped once further copies bound over 3.5 eV more weakly than a lone one on PET-MAD. The last rows may lie past any real saturation.", "whether_the_methods_agree_on_further_copies": {"margin_eV": 0.05, "on_each_member's_sign": {"agree": 6, "disagree": 0}, "on_each_pair's_order": {"agree": 15, "disagree": 0}}, "doubts": ["Some of these results are doubtful; see the notes after them."], "notes_on_the_results": {"doubts": ["With 13, 14 in the cell, atoms of the slab move by up to 1.7 Å, which the listed structures don't show. So those energies include a lifting of atoms or a rebuilding of the face, which wasn't searched for itself. They can lie several eV a cell above the lowest, so no further copy's energy is listed between such a row and the next."]}, "run_times": ["a search for a fragment's layers with the learned potential PET-MAD (106 atoms): 2,197 s on 16 vCPUs (AMD EPYC).", "anneals by molecular dynamics, and relaxations with a learned potential, and not DFT, 8 runs (91 to 104 atoms): 97 to 158 s each on one shared H100.", "relaxations with a learned potential, and not DFT, 8 runs (91 to 104 atoms): 1 to 2 s each on one shared H100.", "rev-vdW-DF2 relaxation of a slab in our DFT code, 32 runs (90 to 104 atoms): 40 to 154 s each on 16 vCPUs (AMD EPYC).", "rev-vdW-DF2 single point on a slab in our DFT code, with a search for lower electronic states, 10 runs (90 to 104 atoms): 27 to 438 s each on 16 vCPUs (AMD EPYC).", "r²SCAN+rVV10 single point on a slab in our DFT code, with a search for lower electronic states, 9 runs (90 to 104 atoms): 126 to 292 s each on 16 vCPUs (AMD EPYC).", "optB88-vdW single point on a slab in our DFT code, with a search for lower electronic states, 9 runs (90 to 104 atoms): 44 to 105 s each on 16 vCPUs (AMD EPYC).", "RPBE single point on a slab in our DFT code, with a search for lower electronic states, 9 runs (90 to 104 atoms): 29 to 73 s each on 16 vCPUs (AMD EPYC).", "rev-vdW-DF2 force constants of an adsorbate by finite differences in our DFT code, 8 runs (91 to 104 atoms): 111 to 152 s each on 16 vCPUs (AMD EPYC)."]}